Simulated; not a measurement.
{"formula": "Ba3(BO3)P", "space_group": "P6_3/mmc", "property": "point defect", "of": {"defect": "K on Ba's site", "site": ["Ba", "4f", "1/3", "2/3", 0.5989]}, "method": {"name": "HSE06 supercell at one k-point, with the atoms held where r²SCAN left them after a search in PBEsol, and corrected for its size", "program": "VASP 6.6.1, with our DFT code for the band gap and the permittivities, and pydefect 0.10.1 for the correction", "known_error": "Only two deep acceptors' levels were checked, which were 0.06 and 0.13 eV deeper than measured; it binds localised holes less deeply than our study in r²SCAN, by up to 2 eV in the widest gaps."}, "notes": ["Charges from +1 to −1 were calculated, in a supercell of 48 atoms whose images lie 9.6 Å apart. There, at one mean-value k-point, away from Γ, VASP relaxed nine defect structures with PBEsol, and then, with r²SCAN, the best at each charge that the defect held. A relaxation stops, often at its first step in the second functional, once it is predicted to gain under 4 meV more in the first or 8 meV in the second, and that gain is counted. One that runs out of steps may have up to 50 meV left. The size correction (after Kumagai and Oba) uses a static permittivity of 14.5 to 15.4 by axis. Of two sites it is on the one that is lowest at a charge of −1, by 0.38 eV in PBEsol. Its other charges were started only there, and on another site its levels may differ.", "Only the nearest neighbours are listed, so longer bonds may be left out.", "A shallow level's depth isn't the hybrid's own, since the model takes its mass and permittivity from the study in r²SCAN.", "The remaining notes are on the crystal's structure and ground state.", "The gap in r²SCAN is typically 20 to 30% too narrow, by our tests."], "values": {"host_band_gap_eV": 2.27, "stable_charges": [0, -1], "further_charges_may_be_stable": true, "transition_levels": [{"charges": "0/-1", "above_valence_band_eV": 0.05, "below_conduction_band_eV": 2.22, "kind": "shallow acceptor"}]}, "structure": {"cell": {"a": 5.515, "c": 13.615}, "sites": [["Ba", "2b", 0, 0, 0.25], ["Ba", "4f", "1/3", "2/3", 0.5989], ["B", "2c", "1/3", "2/3", 0.25], ["P", "2a", 0, 0, 0], ["O", "6h", 0.4785, 0.957, 0.25]], "relaxed_in": "r²SCAN", "starting_structure": "a measured one from the Crystallography Open Database"}, "ground_state": {"method": "r²SCAN", "program": "our DFT code", "energy_above_hull_meV_per_atom": 0, "magnetic_order": "none"}, "notes_on_the_results": {"notes": ["VASP then ran HSE06 on two of the defect's structures and on the perfect cell, with the atoms held. Those are the states that were stable in r²SCAN or might become so, and the hybrid hasn't tested any other charge. The valence-band top is the perfect cell's highest level, moved by r²SCAN's step from its k-point to the true top, and the gap of 2.3 eV is HSE06's by our DFT code.", "As the Fermi level rises through the gap, the defect's charge goes from 0 to −1. (0/−1) is shallow: no deeper state of its hole was found, and a hydrogen-like model with a calculated band mass of 0.77 free-electron masses binds it by roughly 0.048 eV. No positive state was found to be stable in the gap (but no starting structure put a second hole into the first one's distortion).", "Counting from the valence-band top, the study from r²SCAN's energies, in the same gap, has (0/−1) at 0.24 eV. That study's energy at a charge of 0 isn't plain r²SCAN's, whose self-interaction tends to spread a carrier. The trapped hole's energy is taken from its orbital, as calculated in the same structure without that carrier.", "At a charge of −1, it has 3 O at 2.81 Å and 3 P at 3.57 Å, where Ba had 3 O at 2.73 Å and 3 P at 3.46 Å."]}, "run_times": {"this_property": ["Our DFT code, r²SCAN single point (16 atoms, 32 k-points): 7 s on 4 vCPUs (AMD EPYC).", "Our DFT code, HSE06 single point with band energies (16 atoms, 32 k-points, bands at 1 k-point): 40 s on 16 vCPUs (AMD EPYC).", "Our DFT code, r²SCAN single point with band energies (16 atoms, 81 k-points, bands at 4 k-points): 11 s on 4 vCPUs (AMD EPYC).", "Our DFT code, r²SCAN DFPT Γ-point phonons, permittivity and Born charges with their ground state (16 atoms, 50 k-points, further k-points of its own for the field's response): 51 s on 16 vCPUs (AMD EPYC).", "pydefect, finite-size charge corrections, 13 runs: 2 to 5 s each on 4 vCPUs, summing to 33 s.", "Its runs, timed or not, include those on the perfect crystal, and the semilocal search for the defect's structures."]}}